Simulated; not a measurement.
{"formula": "MnScWO6", "space_group": "P4_2nm", "property": "band gap", "method": {"name": "HSE06, without phonons or spin–orbit coupling, but for the values that name the coupling", "program": "dft", "known_error": "In our tests on 44 magnetic insulators of 3d metals, HSE06 missed the measured gap, mostly an edge of absorption, by 0.7 eV on average, and was usually too wide."}, "notes": ["Whether the gap is direct is judged in the zone of the magnetic cell, which is twice as large as the crystal's primitive cell and folds its bands.", "Excitations within a partly filled d shell can absorb light far below this gap.", "That is with the moments along c, and is only an estimate, since a magnet's band edges may be other states in the two methods.", "The remaining notes are on the crystal's structure and ground state.", "r²SCAN+U can choose the wrong magnetic order, or give one to a crystal that really has none."], "values": {"band_gap_eV": 2.79, "gap_type": "direct", "least_direct_gap_eV": 2.79, "band_gap_with_spin_orbit_eV": 2.75, "sizes_of_the_largest_moments_within_atomic_spheres_μB": {"Mn": 3.37}}, "structure": {"cell": {"a": 4.743, "c": 9.043}, "sites": [["Mn", "2a", 0, 0, 0], ["Sc", "2a", 0, 0, 0.3311], ["W", "2a", 0, 0, 0.6645], ["O", "4c", 0.1841, 0.1841, 0.834], ["O", "4c", 0.1902, 0.1902, 0.5172], ["O", "4c", 0.2065, 0.2065, 0.1619]], "relaxed_in": "r²SCAN+U (U = 1.7 eV on Mn and 3 eV on W)", "starting_structure": "a calculated one from the Alexandria database"}, "ground_state": {"method": "r²SCAN+U", "program": "dft", "energy_above_hull_meV_per_atom": 34, "band_gap_eV": 1.35, "band_gap_with_spin_orbit_eV": 1.31, "magnetic_order": "antiferromagnetic"}, "notes_on_the_results": {"notes": ["The gap with spin–orbit coupling is HSE06's, less the 0.04 eV that the coupling takes from the gap in r²SCAN+U on this structure."]}, "run_times": {"this_property": ["HSE06 single point with band energies (36 atoms, 45 k-points, bands at 10 k-points, spin-polarised): 3.2 min on 32 vCPUs (AMD EPYC)."]}}